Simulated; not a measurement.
{"formula": "U5Re3C8", "space_group": "P4/mbm", "property": "electric field gradients and quadrupole couplings", "method": {"name": "r²SCAN", "program": "dft", "known_error": "In our tests on 74 crystals, none a known magnet or with a U, 83 quadrupole couplings lay typically 10% from the measured ones, but small ones can be far off, and in four salts with nearly degenerate d orbitals Fe's Mössbauer splittings were mostly 1.6 to 3 times too large."}, "notes": ["The gradients are for atoms at rest. Vzz is the tensor's principal value of largest size. A coupling is the size of eQVzz/h, for the isotope's tabulated quadrupole moment Q (Stone, IAEA, INDC(NDS)-0833, 2021). A site's number counts its element's sites in the structure's order. The gradients are calculated with harder PAW data than usual, which can change the gradients at elements other than Re by about a tenth.", "Spin–orbit coupling is left out, which can move the gradients at and beside U and Re. In our tests it moved some heavy elements' by next to nothing, and Bi's in Bi₂Se₃ by over half.", "At C1, C2 and C3, a coarser mesh of k-points may change the gradient by up to a quarter, or by 0.04 × 10²¹ V/m² where it is small.", "The remaining notes are on the crystal's structure and ground state.", "A partly filled 5f shell has several states in r²SCAN, and a calculation can end in one that is up to 0.1 eV per atom above the lowest, with another gap and another ranking of the magnetic orders. In our tests, r²SCAN's volumes for metals with moments on uranium ran from 4% too small to 7% too large. In our tests against measurement, r²SCAN bound uranium's carbides too weakly, by 0.05 to 0.3 eV per atom, and most where they have least carbon.", "DFT can miss strong correlation in the 5f bands of uranium, so the real states at the Fermi level may be quite different.", "r²SCAN can give a metal moments that are too large, or that the real one lacks, and can choose the wrong order."], "caution": "Some of these results are doubtful; see the notes after them.", "structure": {"cell": {"a": 11.403, "c": 3.285}, "sites": [["U", "2c", 0, 0.5, 0.5], ["U", "8i", 0.0423, 0.2275, 0], ["Re", "2b", 0, 0, 0.5], ["Re", "4h", 0.2057, 0.7057, 0.5], ["C", "4g", 0.1197, 0.6197, 0], ["C", "4h", 0.3491, 0.8491, 0.5], ["C", "8j", 0.0993, 0.8488, 0.5]], "relaxed_in": "r²SCAN", "starting_structure": "a measured one from the Crystallography Open Database"}, "values": {"sites": {"U1": {"Vzz_1e21_V_per_m2": null}, "U2": {"Vzz_1e21_V_per_m2": null}, "Re1": {"Vzz_1e21_V_per_m2": 47.4, "asymmetry": 0.07, "Vzz_axis": "along c", "isotope": "187Re", "quadrupole_coupling_size_MHz": 2222, "highest_NQR_line_MHz": 666}, "Re2": {"Vzz_1e21_V_per_m2": -38.5, "asymmetry": 0.73, "Vzz_axis": "at right angles to c (towards a neighbouring C)", "isotope": "187Re", "quadrupole_coupling_size_MHz": 1805, "highest_NQR_line_MHz": 499}, "C1": {"Vzz_1e21_V_per_m2": 0.31, "asymmetry": 0.49}, "C2": {"Vzz_1e21_V_per_m2": 1.26, "asymmetry": 0.28}, "C3": {"Vzz_1e21_V_per_m2": -1.64, "asymmetry": 0.47}}}, "ground_state": {"method": "r²SCAN", "program": "dft", "energy_above_hull_meV_per_atom": 0, "magnetic_order": "ferrimagnetic", "kind_of_order_is_decided_in_this_method": false}, "notes_on_the_results": {"notes": ["In 10²¹ V/m², Vzz comes out as +4.13 (asymmetry 0.85) at U1 and −16.3 (asymmetry 0.80) at U2. That isn't given as a value, since the f shell may be partly filled, and this calculation can't be relied on for which of its orbitals are filled.", "By Löwdin's projections, Re1's d orbitals hold 5.59 electrons, and dxy + dx²−y² − (dxz + dyz)/2 − dz² is −0.24, with z along the axis of Vzz; Re2's d orbitals hold 5.51 electrons, and dxy + dx²−y² − (dxz + dyz)/2 − dz² is +0.05, with z along the axis of Vzz. These counts move charge from anions to cations, so they compare only between sites with like neighbours, and to about 0.03 electron. A positive imbalance makes Vzz more positive, but uneven p orbitals, which aren't counted, often outweigh it.", "The gradients are those of the magnetic state, whose order, uneven filling of the orbitals or slight distortion can give a site a gradient or an asymmetry that the structure's symmetry forbids. Where it makes a site's atoms differ, the largest is given. Vzz runs from −1.64 to −1.24 at C3. An NQR line leaves out the hyperfine field of that order, which would split it.", "Where the asymmetry is near 1, Vzz's sign and axis say little.", "The remaining notes are on the crystal's structure and ground state.", "The ground state's moments on uranium are the spins alone, without the orbital moments that spin–orbit coupling brings. The real moments on uranium, and their order, may be quite different, and in many such metals they vanish.", "The magnetic order is undecided, since the lowest states are too close to rank with confidence.", "In its magnetic order, a distortion strains the crystal by up to 0.3% and shifts atoms by up to 0.03 Å, which is averaged out in the structure that is given.", "Spin–orbit coupling takes the ground state's density of states at the Fermi level from 0.60 to 0.81 per eV per atom. So large a change may come from a sharp peak, and is then unreliable."]}, "run_times": {"this_property": ["r²SCAN single point with electric field gradients, 2 runs (32 atoms, spin-polarised, 800 eV cutoff): 10 min (126 k-points) and 28 min (256 k-points) on 16 vCPUs (AMD EPYC).", "r²SCAN single point (32 atoms, 256 k-points, spin-polarised): 4.5 min on 16 vCPUs (AMD EPYC).", "Together these used 11 vCPU-hours."]}}